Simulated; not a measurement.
{"formula": "Cs4AmO4", "space_group": "C2/m", "property": "Bader charges", "method": {"name": "r²SCAN, with Bader's analysis of the density", "program": "our DFT code", "known_error": "In our tests on over 100 crystals, our DFT code's and VASP's mean charges of an element differed by 0.01 e in the median, and by about 0.3 e at most, in perchlorates, where our DFT code's match a calculation with all the electrons."}, "notes": ["A Bader charge is not an oxidation state: in a salt it's usually smaller, and in an alloy it also counts how the atoms share the space.", "Our own script averages the atoms' charges, and gives any maximum of the density on a bond between two like atoms of a non-metal or metalloid to those atoms.", "The values leave out spin–orbit coupling.", "The remaining notes are on the crystal's structure and ground state.", "Nearly all the compounds of Am from which the hull is built are copies of like elements' compounds, so a missing competing phase is likelier than usual.", "A partly filled 5f shell has several states in r²SCAN, and a calculation can end in one that is up to 0.1 eV per atom above the lowest, with another gap and another ranking of the magnetic orders. In our tests against measurement, r²SCAN bound trivalent americium too weakly, by about 0.8 eV for each Am atom, and tetravalent by 0.4. So it can make americium divalent where it really isn't.", "r²SCAN puts the filled 5f levels of americium too high and the empty ones too low, so the real gap may be much wider than r²SCAN's, as it was by 1.5 to 2 eV in our tests of three dioxides.", "r²SCAN can choose the wrong magnetic order, or give one to a crystal that really has none."], "caution": "The crystal's structure or ground state is in some doubt; see the notes after the results.", "structure": {"cell": {"a": 13.779, "b": 3.767, "c": 10.141, "beta": 121.23}, "sites": [["Cs", "4i", 0.2089, 0, 0.8093], ["Cs", "4i", 0.403, 0, 0.6201], ["Am", "2a", 0, 0, 0], ["O", "4i", 0.1483, 0, 0.2297], ["O", "4i", 0.4301, 0, 0.0661]], "relaxed_in": "r²SCAN", "starting_structure": "a guess, made by putting other elements into another crystal's structure, with its cell estimated from like compounds, by learned potentials and a fit to DFT's volumes"}, "values": {"mean_charges_e": {"Cs": 0.76, "Am": 2.23, "O": -1.31}, "mean_basin_volumes_Å3": {"Cs": 35.8, "Am": 17.1, "O": 16.2}}, "ground_state": {"method": "r²SCAN", "program": "our DFT code", "energy_above_hull_meV_per_atom": 0, "magnetic_order": "ferromagnetic", "kind_of_order_is_decided_in_this_method": false}, "notes_on_the_results": {"notes": ["The remaining notes are on the crystal's structure and ground state.", "The ground state's moments on americium are the spins alone, without the orbital moments that spin–orbit coupling brings. The real moments on americium, and their order, may be quite different, or they may vanish.", "The magnetic order is undecided, since the lowest states are too close to rank with confidence."]}, "run_times": {"this_property": ["Our DFT code, r²SCAN single point with Bader charges (9 atoms, 240 k-points, spin-polarised): 39 s on 16 vCPUs (Intel Xeon)."]}}